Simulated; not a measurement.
{"formula": "Y2RuIrGa4", "space_group": "Amm2", "property": "Bader charges", "method": {"name": "r²SCAN, with Bader's analysis of the density", "program": "our DFT code", "known_error": "In our tests on over 100 crystals, our DFT code's and VASP's mean charges of an element differed by 0.01 e in the median, and by about 0.3 e at most, in perchlorates, where our DFT code's match a calculation with all the electrons."}, "notes": ["Sites are numbered by element in the order of the structure's list, and are given only where an element's atoms differ by 0.05 e or more.", "A Bader charge is not an oxidation state: in a salt it's usually smaller, and in an alloy it also counts how the atoms share the space.", "Our own script averages the atoms' charges, and gives any maximum of the density on a bond between two like atoms of a non-metal or metalloid to those atoms.", "Electrons between the atoms, as in an electride, count as an atom's unless the density has a maximum there.", "The values leave out spin–orbit coupling."], "structure": {"cell": {"a": 6.721, "b": 4.276, "c": 10.151}, "sites": [["Y", "2a", 0, 0, 0], ["Y", "2b", 0.5, 0, 0.1582], ["Ru", "2a", 0, 0, 0.2822], ["Ir", "2b", 0.5, 0, 0.8735], ["Ga", "4c", 0.1939, 0, 0.7159], ["Ga", "4c", 0.3052, 0, 0.4382]], "relaxed_in": "r²SCAN", "starting_structure": "a calculated one from the Open Quantum Materials Database"}, "values": {"mean_charges_e": {"Y": 1.71, "Ru": -1.23, "Ir": -1.68, "Ga": -0.13}, "charges_of_unlike_sites_e": {"Ga1": -0.17, "Ga2": -0.08}, "mean_basin_volumes_Å3": {"Y": 15.1, "Ru": 21.9, "Ir": 24.5, "Ga": 17.3}}, "ground_state": {"method": "r²SCAN", "program": "our DFT code", "energy_above_hull_meV_per_atom": 54, "magnetic_order": "none"}, "run_times": {"this_property": ["Our DFT code, r²SCAN single point with Bader charges (8 atoms, 600 k-points): 49 s on 4 vCPUs (AMD EPYC)."]}}